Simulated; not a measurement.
{"formula": "NbSbF10", "space_group": "P-1", "property": "refractive index and optical absorption", "method": {"name": "r²SCAN+rVV10 by independent particles, moved to HSE06's gap, without excitons, local fields, phonons or spin–orbit coupling", "program": "dft", "known_error": "In our tests on 54 crystals with direct gaps over 1.2 eV, it missed the refractive index measured below the gap by 3% on average, while Abbe numbers were about a quarter too high, and absorption near the edge was often only half the measured."}, "notes": ["Local fields would lower the index and the absorption most for light polarised perpendicular to its chains. If p, d or f levels of Sb form a band edge, spin–orbit coupling mixes them, which can brighten a weak or forbidden transition, though not one that parity forbids, and can shrink the spread between polarisations.", "The onsets share the error of HSE06's gap. We have no test on such crystals, and in our tests on other compounds of early transition metals HSE06 was usually wider than the measured gap, mostly an edge of absorption, by 0.4 to 1.0 eV.", "The remaining notes are on the crystal's structure and ground state.", "The gap of a halide in r²SCAN+rVV10 is typically 25 to 35% too narrow, by our tests."], "caution": "The crystal's structure or ground state is in some doubt; see the notes after the results.", "structure": {"cell": {"a": 5.526, "b": 7.082, "c": 9.167, "alpha": 87.46, "beta": 74.67, "gamma": 79.64}, "sites": [["Nb", "2i", 0.1698, 0.3587, 0.2123], ["Sb", "2i", 0.4712, 0.2316, 0.6876], ["F", "2i", -0.0309, 0.8172, 0.8606], ["F", "2i", 0.0438, 0.3345, 0.4171], ["F", "2i", 0.2099, 0.4644, 0.7411], ["F", "2i", 0.2018, 0.5356, 0.0567], ["F", "2i", 0.2139, 0.0955, 0.6862], ["F", "2i", 0.258, 0.975, 0.3566], ["F", "2i", 0.2931, 0.5946, 0.3039], ["F", "2i", 0.4352, 0.197, 0.8955], ["F", "2i", 0.4837, 0.7017, 0.5154], ["F", "2i", 0.501, 0.2432, 0.1794]], "relaxed_in": "r²SCAN+rVV10", "starting_structure": "a measured one from the Crystallography Open Database"}, "values": {"refractive_index_at_long_wavelengths": 1.52, "electronic_permittivity": 2.3, "refractive_index_at_589_nm": 1.53, "refractive_index_at_589_nm_by_polarisation": {"at 30° from b": 1.5, "at 15° from a": 1.53, "at 29° from c": 1.55}, "birefringence_at_long_wavelengths": 0.048, "birefringence_at_589_nm": 0.051, "abbe_number": 64, "onset_of_direct_absorption_at_1_per_μm_eV": 7.16, "onset_above_band_gap_eV": 0.14, "onset_of_direct_absorption_at_10_per_μm_eV": 7.89, "direct_absorption_at_589_nm_per_μm": 0, "efficiency_of_an_ideal_solar_cell_0.5_μm_thick_by_direct_absorption_percent": 0.0}, "ground_state": {"method": "r²SCAN+rVV10", "program": "dft", "energy_above_hull_meV_per_atom": 0, "magnetic_order": "none"}, "notes_on_the_results": {"notes": ["Every transition is moved up by 1.56 eV, which makes the least direct gap 7.02 eV, as in HSE06. That is also its band gap.", "The transition across r²SCAN+rVV10's least direct gap, at Γ, is forbidden or nearly so: its Kane energy 2|p|²/m is under 0.01 eV. The first transition at that point whose mean Kane energy is 1 eV or more lies 1.16 eV higher.", "Some polarisation reaches 1 per μm at 7.11 eV, and at 7.42 eV all of them do, a spread of 0.31 eV. The first polarisation lies at 39° from a and the last nearly perpendicular to the bc plane, 55° apart. In between, the strongest absorption falls back to 1.8 per μm, at 7.32 eV.", "Up to 14 eV, the mean ε₂, smoothed, has peaks of 3.1 at 8.7 eV, 2.7 at 12.5 eV and 1.7 at 13.4 eV.", "The remaining notes are on the crystal's structure and ground state.", "The crystal's relaxation moved far from the starting structure.", "Its volume ends 10% smaller than in the measured structure from which it began. The calculation leaves out thermal and zero-point expansion."]}, "run_times": {"this_property": ["HSE06 single point with band energies (24 atoms, 18 k-points, bands at 1 k-point): 23 s on 16 vCPUs (AMD EPYC).", "r²SCAN+rVV10 single point with independent-particle optics, 2 runs (24 atoms, 60 k-points): 24 s (1 k-point for the optics, 56 empty bands) and 3.7 min (83 empty bands) on 16 vCPUs (AMD EPYC).", "Together these used 71 vCPU-minutes."]}}